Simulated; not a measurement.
{"step": "iPr-dad* → CH3CH(CH3)NCHCH* + CH3CH(CH3)N*", "abbreviations": {"iPr-dad": "1,4-diisopropyl-1,4-diazabutadiene, C8H16N2"}, "face": "NiSi(010)", "about": "Part of a network of reactions for the thermal atomic layer deposition of NiSi on itself. The slab was cut from the crystal at rev-vdW-DF2's lattice (a = 5.156, b = 3.364, c = 5.600 Å), and is 6.7 Å thick, with its lowest 40% of atoms held and Ni and Si outermost. In rev-vdW-DF2 its surface energy is 16% above that of the lowest face that was tried, (111), at chemical potentials midway between those of the film's equilibria with its two neighbouring solids. In rev-vdW-DF2's tests of this slab with Cl, CO and an adatom, a finer k-mesh than the energies' moved an energy of adsorption by up to 0.01 eV (0.9%), a wider cell (where the site was the same) by 0.05 eV (3.9%), and more held layers by 0.03 eV (2.3%), where the percentages are of those energies' mean size. Large adsorbates in the wide cell also shift the top atoms sideways, by up to 0.5 Å, which those tests don't cover. ", "method": "Plane-wave PAW DFT in our DFT code. rev-vdW-DF2 made the structures and vibrations, from starts that learned potentials proposed, and r²SCAN+rVV10, optB88-vdW and RPBE are single points on those structures. optB88-vdW is close kin to rev-vdW-DF2, so their agreement shows little, and RPBE has no dispersion, so it binds large fragments too weakly. A star marks what is adsorbed. Each fragment is alone in its cell on a clean face, where a film that grows is crowded and rough. Energies are electronic, with no zero-point energy unless they say so. The slab is Ni60Si60, with its lowest 48 atoms held, in a cell of 1.73 nm² by 25 Å, with a dipole correction. Its k-mesh is 2×2 shifted for structures and 3×3 shifted for energies, which are extrapolated from a Gaussian smearing of 0.2 eV. Each energy had a search for lower electronic states. rev-vdW-DF2's also tested for a magnet, and the other methods have spin only where it found one. Wavenumbers are with the slab held still, so by the reduced mass the stretch of a bond to one of its atoms is too low, by up to about half where that atom is much the lighter. Reactants and products are each at their lowest found, and apart, from runs that aren't among those timed here. Free molecules and solids were relaxed in rev-vdW-DF2 too, in cells and meshes of their own, and each method has one cutoff for them and the slab. Atoms count as bonded within 1.22 times the sum of their covalent radii plus 0.1 Å, and hollows of different stacking aren't told apart.", "search": "The learned potential PET-MAD began 18 scans and 40 guesses with the bonds half made, and refined the lowest, which it also tried at 24 other places. Another learned potential climbed from 32 copies of the lowest tops. DFT tried 4 of the lowest paths, and a lower one may exist. Moves between sites and conformers are taken to be faster than the step. One calculator jumped between all these structures, which is the likely cause of any warning on its trajectory's energy.", "known_errors": ["Against 15 barriers of small molecules on Ru, Rh, Ir and NiAl, derived from measurements (three are those of functionals that match molecular beams, one of them RPBE), the mean absolute error was 0.41 eV (46% of the mean size) in rev-vdW-DF2, 0.50 (55%) in r²SCAN+rVV10, 0.35 (39%) in optB88-vdW and 0.16 (18%) in RPBE. On average rev-vdW-DF2 put the 7 from the gas 0.56 eV (77%) too low, the 5 splittings on the surface 0.29 eV (31%) too low and the 3 recombinations 0.28 eV (22%) too high. In rev-vdW-DF2, 29 differences between them of over 0.2 eV (0.87 on average) were 58% off, and 86% had the right sign. So rev-vdW-DF2 missed our pass mark (0.2 eV and 25%, with differences under 50% off and 85% right in sign). RPBE met it. Trends between faces are barely tested. No measured case had a halogen, a precursor or a large ligand, or was on Mo or a silicide.", "A random 162 steps were searched again on PET-MAD alone, about three times as hard and from another seed. In rev-vdW-DF2 its top was over 0.1 eV lower (about 14% of a typical barrier) in 24, and that much higher in 11. Only 10 of the lower ones were converged saddles that lead to the products, and those were at most 0.5 eV lower.", "As a test of the program alone, VASP made r²SCAN+rVV10 single points on the same structures for 1099 steps of smaller fragments without spin. Its barriers differed from our DFT code's by a mean 0.004 eV (0.6% of their mean size), and by at most 0.03."], "outcome": "The top is a saddle that was converged on DFT's forces, with a negative curvature along its mode. DFT relaxations from its two sides gave the structures before and after it. Those could stop at 0.05 eV/Å, so either may be a shelf and no true minimum.", "top_above_the_reactants_eV": {"rev-vdW-DF2": 0.64, "r²SCAN+rVV10": 0.69, "optB88-vdW": 0.59, "RPBE": 0.59, "range": "0.10 eV, 16% of their mean size (0.10 eV without RPBE)"}, "top_above_the_free_molecule_eV": {"rev-vdW-DF2": -2.63, "r²SCAN+rVV10": -3.05, "optB88-vdW": -2.74, "RPBE": -0.68, "range": "2.37 eV, 104% of their mean size (0.42 eV without RPBE)", "signs": "agree"}, "reaction_energy_eV": {"rev-vdW-DF2": -0.95, "r²SCAN+rVV10": -1.15, "optB88-vdW": -0.99, "RPBE": -0.94, "range": "0.21 eV, 21% of their mean size (0.20 eV without RPBE)", "signs": "agree"}, "rates": {"about": "By transition-state theory, at kT/h over the highest in free energy of the top and the two sides, with no tunnelling, diffusion or count of equivalent paths. Where two fragments meet, a constant is per site, and is to be multiplied by both coverages. The adsorbate's atoms vibrate harmonically on a rigid slab, with imaginary modes and those under 50 cm⁻¹ raised to that, which understates the entropy of what is loosely bound.", "°C": [200, 300, 400], "forward": {"rev-vdW-DF2_zero_point_change_to_the_top_eV": -0.08, "rev-vdW-DF2_prefactor_over_the_top_at_300_°C_per_s": "7.5e+12", "log10_rate_constant_per_s": {"rev-vdW-DF2": [6.8, 7.9, 8.7], "r²SCAN+rVV10": [6.3, 7.5, 8.3], "optB88-vdW": [7.4, 8.4, 9.1], "RPBE": [7.3, 8.4, 9.1], "range": [1.1, 0.9, 0.8], "range_without_RPBE": [1.1, 0.9, 0.8]}}, "backward": {"rev-vdW-DF2_zero_point_change_to_the_top_eV": -0.02, "rev-vdW-DF2_prefactor_over_the_top_at_300_°C_per_s": "1.8e+12", "log10_rate_constant_per_s": {"rev-vdW-DF2": [-4.6, -1.6, 0.5], "r²SCAN+rVV10": [-7.2, -3.8, -1.4], "optB88-vdW": [-4.4, -1.5, 0.6], "RPBE": [-3.9, -1.0, 0.9], "range": [3.3, 2.8, 2.3], "range_without_RPBE": [2.8, 2.3, 2.0]}}, "from_the_gas": {"about": "Of an ideal gas that is trapped at every collision, and then either leaves or takes this step, on 15 sites a nm².", "collisions_per_site_and_s_at_10_Pa": [6800.0, 6200.0, 5700.0], "log10_chance_per_collision": {"rev-vdW-DF2": [0.0, 0.0, 0.0], "r²SCAN+rVV10": [0.0, 0.0, 0.0], "optB88-vdW": [0.0, 0.0, 0.0], "RPBE": [-0.2, -1.1, -1.8], "range": [0.2, 1.1, 1.8], "range_without_RPBE": [0.0, 0.0, 0.0]}}}, "in_rev-vdW-DF2": {"apart": {"iPr-dad*": "N to 1 Ni and 1 Si; C to 1 Si; N to 1 Si", "CH3CH(CH3)N*": "N to 1 Ni and 2 Si", "CH3CH(CH3)NCHCH*": "C to 1 Ni and 1 Si; N to 1 Si"}, "along_the_path": {"before": {"eV_against_the_top_on_the_structures_mesh": -0.56, "parting_N11–C12_Å": 1.51, "bonded": "N to 1 Ni and 1 Si; C to 1 Si; N to 1 Si"}, "top": {"eV_against_the_top_on_the_structures_mesh": 0.0, "parting_N11–C12_Å": 2.09, "bonded": "N to 1 Ni and 1 Si; C to 1 Si; N to 1 Si"}, "after": {"eV_against_the_top_on_the_structures_mesh": -0.83, "parting_N11–C12_Å": 3.75, "bonded": "N to 2 Ni and 1 Si; C to 1 Si; N to 1 Si"}}, "at_the_top": {"bonds_to_the_slab_Å": {"N11–Si(s)": [1.76], "N11–Ni(s)": [2.02], "C12–Si(s)": [1.88], "N16–Si(s)": [1.82]}, "own_bonds_Å": {"C1–C5": 1.53, "C5–C7": 1.53, "C5–N11": 1.48, "C12–C14": 1.41, "C14–N16": 1.34, "N16–C17": 1.5, "C17–C19": 1.52, "C17–C23": 1.53}, "bader_charge_e": -1.98, "bader_charges_e": {"C1": 0.01, "C5": 0.34, "C7": 0.01, "N11": -1.28, "C12": -0.6, "C14": 0.49, "N16": -1.39, "C17": 0.3, "C19": 0.02, "C23": 0.02}, "work_function_eV": {"clean": 5.02, "with_it": 4.12}, "d_band_centre_of_the_bonded_atoms_when_clean_eV": -1.77, "largest_move_of_a_slab_atom_Å": 0.27, "wavenumbers_cm-1": "355i 48 66 80 80 99 109 150 178 200 212 226 236 251 284 303 330 380 393 435 472 489 504 544 619 628 814 829 835 897 905 917 927 931 941 946 1040 1087 1109 1118 1122 1144 1154 1252 1279 1284 1285 1299 1338 1349 1359 1367 1382 1416 1421 1425 1431 1435 1438 1439 1447 1454 2791 2892 2906 2922 2934 2937 2973 2989 3000 3001 3005 3007 3013 3018 3023 3047", "structure_Å": "C1 0.00 0.00 3.19; H2 0.41 0.81 2.57; H3 0.06 0.32 4.24; H4 0.64 -0.89 3.05; C5 -1.45 -0.28 2.79; H6 -1.86 -1.05 3.47; C7 -2.32 0.96 2.96; H8 -3.36 0.76 2.65; H9 -1.94 1.80 2.34; H10 -2.32 1.28 4.01; N11 -1.53 -0.86 1.43; C12 -1.24 -2.92 1.69; H13 -0.40 -2.78 2.37; C14 -2.40 -3.40 2.35; H15 -2.40 -3.38 3.44; N16 -3.56 -3.79 1.80; C17 -4.67 -4.14 2.74; H18 -5.53 -4.40 2.08; C19 -4.33 -5.37 3.57; H20 -5.19 -5.66 4.18; H21 -4.07 -6.22 2.91; H22 -3.48 -5.19 4.25; C23 -5.10 -2.93 3.57; H24 -6.00 -3.18 4.16; H25 -5.34 -2.08 2.91; H26 -4.31 -2.61 4.28; Si(s) -0.71 -0.26 -0.01; Ni(s) -2.97 -0.45 0.07; Si(s) -0.78 -3.61 0.01; Si(s) -4.09 -3.89 0.05"}}, "notes": ["Whatever has over nine atoms other than H is in a wider cell than the rest. Each energy is taken against its own cell's clean slab.", "No barrier was sought between the gas and its adsorbed state."], "run_times": ["a search for a fragment's poses with the learned potential PET-MAD (146 atoms): 1,602 s on 16 vCPUs (AMD EPYC).", "a search for a step's saddles with the learned potential PET-MAD (146 atoms): 1,005 s on 16 vCPUs (AMD EPYC).", "rev-vdW-DF2 search for a saddle and its ends in our DFT code, with the learned potential PET-MAD choosing the steps, 2 runs (146 atoms): 975 to 1,952 s each on 16 vCPUs (Intel Xeon).", "rev-vdW-DF2 relaxation of a slab in our DFT code (120 atoms): 128 s on 16 vCPUs (Intel Xeon).", "rev-vdW-DF2 single point on a slab in our DFT code, with a search for lower electronic states, 3 runs (120 to 146 atoms): 95 to 4,200 s each on 16 vCPUs (Intel Xeon).", "r²SCAN+rVV10 single point on a slab in our DFT code, with a search for lower electronic states, 2 runs (120 to 146 atoms): 412 to 472 s each on 16 vCPUs (Intel Xeon).", "optB88-vdW single point on a slab in our DFT code, with a search for lower electronic states, 2 runs (120 to 146 atoms): 99 to 124 s each on 16 vCPUs (AMD EPYC).", "RPBE single point on a slab in our DFT code, with a search for lower electronic states, 2 runs (120 to 146 atoms): 103 to 119 s each on 16 vCPUs (AMD EPYC, Intel Xeon).", "searches for saddles and their ends with a learned potential, and not DFT (146 atoms): 28 s on one shared H100.", "rev-vdW-DF2 force constants of an adsorbate by finite differences in our DFT code, 5 runs (146 atoms): 895 to 1,402 s each on 16 vCPUs (AMD EPYC)."]}